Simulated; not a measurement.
{"material": "amorphous C₅₁H₄₉ at 1.513 g/cm³", "nominal_atomic_percent": {"C": 51.0, "H": 49.0}, "how_its_cells_were_made": "Learned potentials (NEPs) cooled 6 melts of about 151 atoms (starting temperature 3700 to 4000 K) at 8.1 to 35 K/ps, at the stated density. Of several coolings of each, the amorphous one of lowest energy was annealed by the learned potential PET-MAD. The amorphous ones were 6 from NEP89. VASP, in r²SCAN+rVV10 without spin, then relaxed each glass's atoms at 0 K. Springs hindered gas molecules from forming while it was hot. The density is an input. So fast a quench leaves far more dangling bonds than a real film has, and the composition may really crystallise or unmix.", "remarks": ["Some of these results are doubtful; see the notes after them."], "cell": "Number 2 of 6. One cell's values scatter about the glass's.", "atoms_in_the_cell": {"C": 77, "H": 74}, "structure": {"method": "A learned potential's quench, last relaxed in r²SCAN+rVV10 by our DFT code.", "cubic_cell_side_angstrom": 10.313, "positions_angstrom": {"C": [[7.82, 0.94, 7.93], [6.36, 8.8, 2.71], [8.11, 6.04, 8.27], [2.57, 2.97, 2.04], [5.39, 1.05, 6.92], [7.29, 9.52, 3.42], [9.61, 5.46, 0.49], [10.1, 3.03, 5.63], [3.77, 2.33, 2.34], [3.66, 0.37, 4.77], [4.47, 4.46, 5.5], [4.15, 4.81, 9.53], [4.08, 0.82, 7.18], [7.91, 4.9, 9.1], [8.76, 1.25, 3.68], [1.76, 10.02, 8.92], [10.25, 7.29, 3.58], [1.14, 3.81, 9.23], [4.62, 5.96, 5.38], [4.33, 8.65, 1.13], [1.42, 5.08, 8.75], [8.2, 4.79, 4.12], [3.08, 3.93, 5.11], [3.76, 6.8, 6.37], [4.74, 6.16, 1.12], [8.86, 1.96, 7.51], [8.02, 10.25, 5.64], [7.27, 6.37, 7.27], [1.2, 9.69, 7.6], [4.7, 4.91, 0.47], [1.97, 5.39, 7.47], [1.8, 2.58, 0.95], [8.58, 1.14, 5.16], [4.13, 1.15, 1.67], [4.08, 3.48, 8.88], [8.31, 3.27, 0.54], [3.22, 0.57, 0.78], [1.16, 5.12, 6.19], [6.39, 1.55, 7.9], [6.38, 1.25, 2.66], [4.47, 8.01, 6.93], [1.04, 3.62, 0.29], [1.94, 4.9, 4.9], [8.04, 9.99, 7.12], [3.18, 6.03, 7.52], [0.5, 4.77, 1.1], [3.38, 8.27, 2.32], [8.56, 4.61, 10.25], [9.12, 2.05, 6.04], [7.7, 0.54, 2.83], [5.13, 7.97, 8.28], [1.91, 10.13, 6.35], [6.05, 2.4, 3.29], [0.14, 4.06, 6.43], [6.21, 8.89, 8.44], [7.33, 7.68, 6.63], [5.37, 0.5, 1.94], [3.13, 0.38, 6.17], [0.33, 7.75, 0.55], [7.63, 9.23, 4.77], [1.15, 9.67, 5.15], [4.7, 2.9, 3.29], [7.51, 7.9, 5.31], [7.18, 8.85, 7.49], [4.68, 7.33, 0.41], [4.6, 7.17, 9.27], [2.71, 9.18, 9.51], [3.45, 9.57, 0.28], [8.19, 7.51, 0.39], [2.09, 1.31, 0.35], [3.9, 6.0, 8.78], [4.24, 3.73, 4.26], [9.5, 6.81, 0.49], [8.4, 0.27, 1.48], [5.48, 9.43, 1.79], [1.35, 0.83, 9.59], [7.24, 5.34, 3.09]], "H": [[0.2, 10.12, 7.54], [4.77, 6.17, 2.2], [2.32, 5.84, 4.49], [8.19, 8.27, 9.92], [8.45, 3.25, 1.62], [0.48, 1.38, 9.26], [1.31, 7.26, 0.55], [6.48, 5.66, 7.02], [8.82, 2.29, 3.37], [1.51, 5.88, 9.48], [3.74, 0.91, 8.21], [0.57, 6.05, 6.07], [8.97, 1.14, 1.17], [7.09, 4.24, 8.81], [2.41, 3.95, 2.48], [0.99, 7.29, 3.33], [6.31, 5.67, 3.56], [10.12, 7.1, 4.64], [3.28, 3.37, 8.16], [3.94, 7.83, 3.15], [9.82, 8.26, 3.36], [5.0, 3.34, 8.33], [4.02, 2.68, 9.62], [2.89, 9.16, 2.69], [5.12, 8.46, 6.18], [9.06, 4.32, 3.64], [1.01, 0.14, 4.41], [8.03, 0.69, 8.98], [1.34, 2.98, 8.57], [8.04, 8.04, 1.33], [8.94, 6.7, 8.49], [0.28, 8.36, 9.96], [8.58, 2.95, 7.9], [9.72, 0.8, 3.42], [9.75, 6.52, 3.0], [3.7, 8.76, 7.1], [0.31, 8.45, 1.38], [9.03, 2.57, 0.11], [2.89, 0.6, 4.04], [4.98, 3.98, 6.33], [6.54, 2.61, 7.67], [6.21, 9.61, 9.26], [2.79, 8.19, 9.09], [2.63, 7.56, 1.98], [4.06, 9.69, 4.53], [6.96, 4.6, 2.35], [8.61, 5.55, 4.78], [7.57, 7.08, 4.61], [0.16, 9.3, 5.42], [5.76, 0.92, 5.91], [2.76, 3.01, 5.61], [1.25, 4.52, 4.14], [9.92, 4.18, 7.36], [6.76, 2.87, 3.95], [7.75, 4.05, 4.78], [2.92, 7.2, 5.79], [6.13, 7.78, 3.0], [7.34, 6.85, 0.23], [7.66, 6.18, 2.55], [5.97, 1.52, 8.91], [4.97, 4.01, 1.01], [9.08, 9.66, 7.32], [1.29, 5.5, 1.32], [0.26, 2.89, 4.66], [7.7, 10.3, 0.7], [9.82, 1.75, 7.98], [1.67, 8.85, 4.64], [9.12, 9.77, 1.61], [4.46, 1.08, 4.64], [0.21, 4.37, 2.08], [7.31, 2.9, 0.31], [4.33, 6.26, 4.37], [1.05, 8.6, 7.51], [5.66, 6.24, 5.47]]}}, "density": {"method": "It's an input.", "g_per_cm3": 1.51}, "pressure": {"method": "The static pressure at that density, in r²SCAN+rVV10 by our DFT code.", "known_error": "It was within 1.5 GPa of VASP's in 19 films. It depends on the quench, and isn't a prediction of a deposited film's stress.", "gpa": 3.7}, "thermal_conductivity": {"method": "Calculated by the harmonic theory of Allen and Feldman, in r²SCAN+rVV10 without spin, by our plane-wave PAW DFT code. That relaxed the cell's atoms again at its volume, to 0.003 eV/Å, and found its force constants by perturbation theory, at 500 eV and the k-point (¼, ¼, ¼). They were interpolated to 4×4×4 wavevectors. The long-ranged forces of the Born charges are left out in this cell, where the filled and empty levels at that k-point, which may be a defect's, lie within 0.5 eV, and the levels there are smeared by 0.05 eV. A mode's diffusivity sums its couplings to the others by the heat flux, and we gave that sum's delta function a Gaussian's standard deviation of 2.4 meV, which is four spacings of the lower half of the modes. The modes have Bose–Einstein statistics, and the structure is frozen at every temperature. Anharmonicity, the long free paths of sound waves, any electrons' heat and a film's interfaces are left out.", "known_error": "It failed its check, and can read far too low. For 17 films of silicon nitride, silicon and carbon at room temperature, it gave a median 0.7 of the measured value, and 0.4 to 1.0 for eight in ten. It told them apart no better than one constant does. Hydrogenated silicon came out at a third of the measured value, and a bulk diamond-like carbon at under a tenth. Three carbon films read 0.8 to 1.5 at room temperature, and 0.4 to 0.9 at 100 K.", "at_300_k_w_per_m_k": 0.673, "along_x_y_and_z_at_300_k_w_per_m_k": [0.661, 0.688, 0.669], "by_temperature_w_per_m_k": {"100 K": 0.297, "150 K": 0.428, "200 K": 0.529, "250 K": 0.609, "300 K": 0.673, "400 K": 0.767, "500 K": 0.832, "600 K": 0.876}}, "notes_on_the_results": {"remarks": ["The cells together hold free molecules, which a real film might lose: 2 C2H6, 5 CH4."]}, "run_times": ["r²SCAN+rVV10 relaxation, perturbation theory and Allen–Feldman sums in our DFT code (151 atoms): 680 s on 16 vCPUs (AMD EPYC)."]}